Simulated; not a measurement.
{"formula": "MnRh5Se8", "space_group": "F-43m", "property": "magnetic ground state among collinear orders", "method": {"name": "r²SCAN", "program": "dft", "known_error": "On insulators without a U in our tests, it told rightly whether a magnet has a net moment or is an antiferromagnet in 124 of 135, missed measured ordered moments by 0.4 μB on average, and gave an order to 9 of 22 that really have none. Its competing phases and elements may have used any of our builds. Put on one zero, their energies agreed within 0.13 meV per atom in nine of ten, but about one magnetic run in fifty ended in another state."}, "notes": ["The moments are spins alone, and a site's is that within a sphere whose radius is about 0.4 of its atom's shortest bond.", "A label such as Rh1 counts that element's sites, in the structure's order."], "caution": "Some of these results are doubtful; see the notes after them.", "structure": {"cell": {"a": 10.426}, "sites": [["Mn", "4a", 0, 0, 0], ["Rh", "4c", 0.25, 0.25, 0.25], ["Rh", "16e", 0.6245, 0.6245, 0.6245], ["Se", "16e", 0.386, 0.386, 0.386], ["Se", "16e", 0.8633, 0.8633, 0.8633]], "relaxed_in": "r²SCAN", "starting_structure": "a calculated one from the Alexandria database"}, "values": {"magnetic_order": "ferrimagnetic", "kind_of_order_is_decided_in_this_method": true, "net_moment_μB_per_formula_unit": 2.0, "magnetisation_T": 0.082, "site_moments_μB": {"Mn": 3.97, "Rh1": -1.02, "Rh2": -0.09, "Se1": -0.04, "Se2": -0.08}, "list_of_orders": [{"order": "parallel spins on Mn with Rh1 opposed", "energy_meV_per_magnetic_atom": 0}, {"order": "spins opposed in 1/4 of the Mn–Mn pairs at 7.37 Å", "energy_meV_per_magnetic_atom": 44}, {"order": "spins opposed in 2/3 of the Mn–Mn pairs at 7.37 Å", "energy_meV_per_magnetic_atom": 89}, {"order": "spins opposed in half of the Mn–Mn pairs at 7.37 Å", "energy_meV_per_magnetic_atom": 101}]}, "ground_state": {"method": "r²SCAN", "program": "dft", "energy_above_hull_meV_per_atom": 42}, "notes_on_the_results": {"notes": ["By their coarse meshes of k-points, the list's energies can be several meV off.", "Spins are opposed in all of the Mn–Rh1 pairs at 4.51 Å.", "This is the lowest state found from 11 collinear starts. The list's distances and energies, per magnetic atom, are from rougher runs with fewer k-points, on the structure relaxed from parallel spins. With the two compared states relaxed and with the full k-points, the best other state of short period whose large spins aren't parallel (spins opposed in 2/3 of the pairs at 7.37 Å) lies 91 meV per magnetic atom higher. An order that turns over less often, as with two layers up and two down, or unevenly, as with one spin in four, lies closer to parallel spins, at +44 meV per magnetic atom in the rougher runs, but isn't counted as the best other state. At least one more order whose period is longer than the shortest in its direction lies closer too, and isn't counted either. The list leaves out further states, from +65 up. The atoms that count as magnetic here are all of the Mn and 1/5 of the Rh.", "Calculated moments can open a gap as narrow as this crystal's in one that is really a metal, as r²SCAN's do in TaSe₂, though a real gap may also be wider.", "The ground state leaves out spin–orbit coupling, which is strong on Rh, and can change or remove the moments, and with them the order and any gap."]}}